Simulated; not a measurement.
{"formula": "NbIr2Cu", "space_group": "I4/mmm", "property": "relaxed structure and formation energy", "method": {"name": "r²SCAN", "program": "dft", "known_error": "On alloys and other crystals with few anions or none in our tests, it missed measured formation enthalpies by 0.05 eV per atom and volumes by 1.5% on average. Its competing phases and elements may have used any of our builds. Put on one zero, their energies agreed within 0.13 meV per atom in nine of ten, but about one magnetic run in fifty ended in another state."}, "notes": ["A learned potential took the relaxation's first steps, and DFT finished it. No distortion of lower symmetry was looked for, except any that an order of spins or orbitals brings, so the crystal may be unstable against one.", "The values with spin–orbit coupling rest on a further run, with no atom moved. All the others leave it out.", "The hull is built from a list of measured and predicted phases of these elements, in the same method. Most of those were relaxed by a learned potential and then loosely by DFT, which in a few left the potential's cell as it was.", "In our tests the cohesive energies of 22 transition metals missed by 0.4 eV per atom on average, and a compound carries its elements' errors in proportion.", "The states at the Fermi level are averaged over about 0.1 eV.", "The formation energy is relative to bcc Nb, fcc Ir and fcc Cu.", "Our list of phases has no other structure of this formula, so none was compared."], "structure": {"cell": {"a": 3.98, "c": 7.301}, "sites": [["Nb", "2a", 0, 0, 0], ["Ir", "4d", 0, 0.5, 0.25], ["Cu", "2b", 0, 0, 0.5]], "relaxed_in": "r²SCAN", "before_relaxation": {"source": "a calculated one from the Alexandria database", "space_group": "I4/mmm", "cell": {"a": 3.999, "c": 7.421}, "sites": [["Nb", "2a", 0, 0, 0], ["Ir", "4d", 0, 0.5, 0.25], ["Cu", "2b", 0, 0, 0.5]]}}, "values": {"formation_energy_eV_per_atom": -0.43, "energy_above_hull_meV_per_atom": 61, "cohesive_energy_eV_per_atom": 6.57, "band_gap_eV": 0.0, "states_at_fermi_level_per_eV_per_atom": 0.52, "unenhanced_sommerfeld_coefficient_mJ_per_K2_per_mol_of_atoms": 1.23, "density_g_per_cm3": 15.53, "volume_Å3_per_atom": 14.46, "magnetic_order": "none", "formation_energy_with_spin_orbit_eV_per_atom": -0.425, "band_gap_with_spin_orbit_eV": 0.0, "states_at_fermi_level_with_spin_orbit_per_eV_per_atom": 0.54, "dimensions_of_bonding": 3, "is_polar": false, "nearest_neighbours_Å": {"Ir–Cu": 2.7, "Nb–Ir": 2.7}, "neighbours": {"Nb": "8 Ir at 2.70 Å and 4 Cu at 2.81 Å [cuboctahedron]", "Ir": "4 Nb at 2.70 Å, 4 Cu at 2.70 Å and 4 Ir at 2.81 Å [cuboctahedron]", "Cu": "8 Ir at 2.70 Å and 4 Nb at 2.81 Å [cuboctahedron]"}, "shortest_distances_of_other_pairs_Å": {"Nb–Nb": 3.98, "Cu–Cu": 3.98}, "lowest_mixture_of_other_formulas": [{"formula": "NbIr3", "space_group": "P6_3/mmc", "share_of_atoms": 0.5, "formation_energy_eV_per_atom": -0.687, "structure_is_by_analogy": true}, {"formula": "NbIr", "space_group": "Cmcm", "share_of_atoms": 0.25, "formation_energy_eV_per_atom": -0.59}, {"formula": "Cu", "share_of_atoms": 0.25}], "energy_above_that_mixture_meV_per_atom": 61}, "notes_on_the_results": {"notes": ["The NbIr₃ in the mixture lies 9 meV per atom below a measured form, which is in space group Pm-3m (COD 1538111).", "No lower state came from starting with parallel spins."]}, "run_times": {"relaxation_and_ground_state": ["The learned potential PET-MAD, first guess at the structure, which DFT may not use (4 atoms): 14 s on 4 vCPUs (Intel Xeon).", "r²SCAN single point, 4 runs (4 atoms): from 4 s (600 k-points, light settings) to 8 s (600 k-points, spin-polarised, light settings) on 4 vCPUs (AMD EPYC), summing to 26 s.", "r²SCAN relaxation (4 atoms, 9×9×9 k-mesh, 5 steps): 9 s on 4 vCPUs (AMD EPYC).", "r²SCAN relaxation (4 atoms, 3,456 k-points, 5 steps): 8 s on 16 vCPUs (AMD EPYC).", "r²SCAN single point with band energies (4 atoms, 800 k-points, bands at 301 k-points): 13 s on 4 vCPUs (AMD EPYC).", "r²SCAN single point with density of states (4 atoms, 15×15×15 k-mesh): 17 s on 4 vCPUs (AMD EPYC).", "r²SCAN+SOC single point with density of states (4 atoms, 15×15×15 k-mesh): 19 s on 16 vCPUs (AMD EPYC).", "Together these used 12 vCPU-minutes."]}}